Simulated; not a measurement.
{"step": "Co(acac)2* + H* → Co(acac)* + Hacac*", "covered_by": "H*, 16 in the cell, or 10.2 a nm²", "abbreviations": {"Hacac": "acetylacetone (enol), C5H8O2", "acac": "acetylacetonate, C5H7O2"}, "face": "CoSi(100)", "about": "Part of a network of reactions for the thermal atomic layer deposition of CoSi on itself. The slab was cut from the crystal at rev-vdW-DF2's lattice (a = 4.419 Å), and is 7.5 Å thick, with its lowest 50% of atoms held and Co and Si outermost. In rev-vdW-DF2 it had the lowest surface energy, by only 1 to 3%, of 29 endings of 6 low-index faces that aren't polar, each in its smallest cell, at chemical potentials midway between those of the film's equilibria with its two neighbouring solids. In rev-vdW-DF2's tests of this slab with Cl, CO and an adatom, a finer k-mesh than the energies' moved an energy of adsorption by up to 0.008 eV (0.5%), a wider cell (where the site was the same) by 0.005 eV (0.3%), and more held layers by 0.01 eV (0.7%), where the percentages are of those energies' mean size. The clean slab has no moment in rev-vdW-DF2, but r²SCAN+rVV10 has a magnetic state that is 20 meV an atom lower, which isn't used.", "method": "Plane-wave PAW DFT in our DFT code. rev-vdW-DF2 made the structures and vibrations, from starts that learned potentials proposed, and r²SCAN+rVV10, optB88-vdW and RPBE are single points on those structures. optB88-vdW is close kin to rev-vdW-DF2, so their agreement shows little. RPBE has no dispersion, so it binds large fragments too weakly, to the slab and to each other. A star marks what is adsorbed. Energies are electronic, with no zero-point energy unless they say so. PET-MAD ran with D3 dispersion. The slab is Co64Si64, with its lowest 64 atoms held, in a cell of 1.56 nm² by 27.5 Å, with a dipole correction. Its k-mesh is 2×2 shifted for structures and 2×2 shifted for energies, which are extrapolated from a Gaussian smearing of 0.2 eV. Each energy had a search for lower electronic states. rev-vdW-DF2's also tested for a magnet, and the other methods have spin only where it found one. In a bond or a structure the slab's atoms are marked (s) and the layer's (l), and z is from the slab's highest atom under the layer alone. Atoms count as bonded within 1.22 times the sum of their covalent radii plus 0.1 Å, and hollows of different stacking aren't told apart. Wavenumbers are with the slab held still, so by the reduced mass the stretch of a bond to one of its atoms is too low, by up to about half where that atom is much the lighter. The layer is held still too, so the stretch of a heavy atom's bond to one of its light atoms can be several times too low. The layer's copies are spectators, and whatever the equation names is added to them. Every structure has that same count, which stay whole on the slab but are arranged anew, and its energy is taken against the layer alone, as its own search arranged it, which needn't be the lowest way. What is added can squeeze the spectators into the rest of a small cell, which can cost more than on a wide face at this coverage. Only a metal atom that is added, bare or in a complex, may bond to spectators, and not if one of its ligands is their like. Any other bond to one counts as another species, and so as another step. Whether such a layer would form, or last at a process's temperature, isn't tested here. Each reactant and product is at its lowest found, in a cell of its own with the whole layer. But Co(acac)2* was sought by landing the free molecule, so a lower form may lie behind a barrier. A path may pass through such a form, and the values still count from the given one.", "the_layer_alone_in_rev-vdW-DF2": {"copies_by_their_bonds": {"H to 1 Co": 8, "H to 1 Co and 1 Si": 8}}, "search": "The learned potential PET-MAD began 32 scans, tried tops in 128 further arrangements of the spectators, and refined the lowest. DFT tried 1 of its lowest paths, and a lower one may exist. Moves between sites, of the spectators too, are taken to be faster than the step.", "known_errors": ["Against 15 barriers of small molecules on Ru, Rh, Ir and NiAl, derived from measurements (three are those of functionals that match molecular beams, one of them RPBE), the mean absolute error was 0.41 eV (46% of the mean size) in rev-vdW-DF2, 0.50 (55%) in r²SCAN+rVV10, 0.35 (39%) in optB88-vdW and 0.16 (18%) in RPBE. On average rev-vdW-DF2 put the 7 from the gas 0.56 eV (77%) too low, the 5 splittings on the surface 0.29 eV (31%) too low and the 3 recombinations 0.28 eV (22%) too high. In rev-vdW-DF2, 29 differences between them of over 0.2 eV (0.87 on average) were 58% off, and 86% had the right sign. So rev-vdW-DF2 missed our pass mark (0.2 eV and 25%, with differences under 50% off and 85% right in sign). RPBE met it. Trends between faces are barely tested. No measured case had a halogen, a precursor or a large ligand, or was on Mo or a silicide.", "In all 26 whole reactions that were checked against tabulated enthalpies (of metal halides, carbonyls and RuO₄), all four methods put the way from the gaseous precursor to the film too far uphill, by a mean 1.6 to 1.9 eV a molecule (47% to 57% of the mean size). Their spread doesn't show this error, and how it's shared among the steps is unknown.", "That check is of clean faces. Among spectators only two values were checked, water's binding among O on Ru and CO's barrier to burning among O on Rh (with 0.44 of a layer, against the measured 0.5), and the mean absolute error was 0.18 eV (20% of the mean size) in rev-vdW-DF2, 0.33 (37%) in r²SCAN+rVV10, 0.18 (21%) in optB88-vdW and 0.27 (30%) in RPBE. These are too few for a pass.", "A lower arrangement may exist. A fragment that is no step's reactant has seldom had such a start.", "Of 161 random states and tops on covered faces, a search twice as long from another seed found one lower by over 0.1 eV for 29 (18%), by 1.12 eV at most, and only a higher one for 25. It found one for 1 of the 2 that had none.", "In 14 random cases with no spin in the narrower cells, VASP's r²SCAN+rVV10 gave the saddles' heights over their two ends within 0.008 eV of this program's on average (1.0% of their mean size), and 0.04 eV at worst."], "outcome": "The top is a saddle that was converged on DFT's forces, with a negative curvature along its mode. DFT relaxations from its two sides gave the structures before and after it. Those could stop at 0.05 eV/Å, so either may be a shelf and no true minimum. It's the highest point of a path of several stages, not all of which DFT followed.", "top_above_the_reactants_eV": {"covered": {"rev-vdW-DF2": 2.5, "r²SCAN+rVV10": 2.81, "optB88-vdW": 2.46, "RPBE": 2.24, "range": "0.57 eV, 23% of their mean size (0.35 eV without RPBE)"}, "clean": {"rev-vdW-DF2": 1.42, "r²SCAN+rVV10": 1.66, "optB88-vdW": 1.52, "RPBE": 1.23}}, "rates": {"about": "By transition-state theory, at kT/h over the highest in free energy of the top and the two sides, with no tunnelling, diffusion or count of equivalent paths. Where two fragments meet, a constant is per site, and is to be multiplied by both coverages. The adsorbate's atoms vibrate harmonically on a rigid slab, with imaginary modes and those under 50 cm⁻¹ raised to that, which understates the entropy of what is loosely bound. They leave out the layer's own vibrations and the entropy of its arrangements. The products apart have no energy here, so no rise to them is counted.", "°C": [200, 300, 400], "forward": {"rev-vdW-DF2_zero_point_change_to_the_top_eV": -0.06, "rev-vdW-DF2_prefactor_over_the_top_at_300_°C_per_s": "4.2e+13", "log10_rate_constant_per_s": {"rev-vdW-DF2": [-12.5, -7.9, -4.6], "r²SCAN+rVV10": [-15.8, -10.6, -6.9], "optB88-vdW": [-12.0, -7.5, -4.3], "RPBE": [-9.7, -5.6, -2.7], "range": [6.1, 5.0, 4.2], "range_without_RPBE": [3.8, 3.1, 2.6]}}}, "in_rev-vdW-DF2": {"apart": {"Co(acac)2*": "Co to 1 Si; O to 1 Co; C to 1 Co", "H*": "H to 1 Co"}, "along_the_path": {"before": {"eV_against_the_top_on_the_structures_mesh": -1.0, "parting_Co1–O21_Å": 1.89, "forming_O29–H30_Å": 2.25, "bonded": "Co to 1 Co and 1 Si; O to 1 Co; C to 1 Co"}, "top": {"eV_against_the_top_on_the_structures_mesh": 0.0, "parting_Co1–O21_Å": 1.89, "forming_O29–H30_Å": 1.77, "bonded": "Co to 1 Co and 1 Si; O to 1 Co; C to 1 Co"}, "after": {"eV_against_the_top_on_the_structures_mesh": -1.46, "parting_Co1–O21_Å": 1.98, "forming_O29–H30_Å": 0.99, "bonded": "Co to 2 Co and 2 Si; O to 1 Co; C to 1 Co (×2)"}}, "at_the_top": {"bonds_to_the_slab_Å": {"Co1–Si(s)": [2.33], "Co1–Co(s)": [2.62], "O15–Co(s)": [2.04], "C22–Co(s)": [2.16]}, "own_bonds_Å": {"C2–C6": 1.5, "Co1–O7": 1.92, "C6–O7": 1.27, "C6–C8": 1.42, "C8–C10": 1.39, "C10–C11": 1.49, "Co1–O15": 1.88, "C10–O15": 1.32, "C16–C20": 1.51, "Co1–O21": 1.89, "C20–O21": 1.27, "C20–C22": 1.46, "C22–C24": 1.46, "C24–C25": 1.51, "C24–O29": 1.25, "Co1–H30": 1.46}, "bader_charge_e": -0.3, "bader_charges_e": {"Co1": 0.76, "C2": 0.01, "C6": 0.78, "O7": -1.08, "C8": -0.05, "C10": 0.63, "C11": 0.01, "O15": -1.09, "C16": 0.01, "C20": 0.8, "O21": -1.08, "C22": -0.16, "C24": 0.87, "C25": -0.01, "O29": -1.08}, "work_function_eV": {"the_layer_alone": 4.95, "with_it": 4.01}, "moment_of_the_cell_μB": 0.97, "wavenumbers_cm-1": "465i 52 58 64 74 78 87 98 109 117 131 136 144 148 168 170 174 182 202 225 245 252 274 289 329 341 401 414 428 441 522 528 562 584 599 621 656 670 781 825 854 904 918 932 943 979 983 996 999 1002 1005 1008 1014 1164 1167 1192 1245 1319 1335 1337 1339 1345 1377 1398 1402 1405 1407 1409 1415 1417 1426 1464 1497 1532 1536 1935 2904 2906 2928 2932 2969 2978 2986 2994 3008 3017 3040 3042 3051 3098", "to_the_nearest_spectators_Å": ["H18–H(l) 2.20", "H12–H(l) 2.32", "H12–H(l) 2.48"], "structure_Å": "Co1 0.00 0.00 2.11; C2 -3.87 0.07 3.72; H3 -4.50 0.88 4.11; H4 -3.77 -0.73 4.47; H5 -4.37 -0.38 2.84; C6 -2.52 0.55 3.29; O7 -1.69 -0.36 2.94; C8 -2.21 1.93 3.32; H9 -2.90 2.59 3.83; C10 -1.06 2.51 2.80; C11 -0.72 3.94 3.02; H12 -0.74 4.47 2.06; H13 0.31 4.02 3.41; H14 -1.42 4.43 3.72; O15 -0.19 1.87 2.04; C16 1.73 -3.65 3.23; H17 2.16 -3.55 4.24; H18 2.39 -4.31 2.66; H19 0.73 -4.09 3.31; C20 1.65 -2.27 2.61; O21 0.50 -1.75 2.59; C22 2.91 -1.68 2.17; H23 3.73 -2.37 2.38; C24 3.33 -0.32 2.50; C25 4.80 -0.14 2.80; H26 5.17 0.81 2.36; H27 5.42 -0.97 2.45; H28 4.91 -0.06 3.90; O29 2.60 0.69 2.63; H30 0.94 0.34 3.16; Si(s) 0.71 -0.59 -0.04; Co(s) -0.36 1.55 0.03; Co(s) 2.83 -1.64 0.01; H(l) 2.60 -4.84 0.53; H(l) -2.46 5.52 0.89; H(l) -0.01 6.64 1.10"}}, "notes": ["Some of the clean face's values are from a cell of another width."], "doubts": ["Some of these results are doubtful; see the notes after them."], "notes_on_the_results": {"doubts": ["The top has a moment, but r²SCAN+rVV10 would make the whole slab a magnet. So that method ran without spin, and its energy includes rev-vdW-DF2's change with spin, of -0.10 eV.", "Past the top the new bond has formed, but the products are still joined. DFT didn't follow the rest of the way, so the barrier may be too low."]}, "run_times": ["a search for a fragment's layers with the learned potential PET-MAD (165 atoms): 6,448 s on 16 vCPUs (Intel Xeon).", "anneals by molecular dynamics, and relaxations with a learned potential, and not DFT (144 atoms): 47 s on one shared H100.", "relaxations with a learned potential, and not DFT (144 atoms): 1 s on one shared H100.", "rev-vdW-DF2 relaxation of a slab in our DFT code, 4 runs (144 atoms): 123 to 362 s each on 16 vCPUs (AMD EPYC, Intel Xeon).", "rev-vdW-DF2 single point on a slab in our DFT code, with a search for lower electronic states, 5 runs (144 to 174 atoms): 45 to 1,797 s each on 16 vCPUs (AMD EPYC, Intel Xeon).", "a search for a fragment's poses with the learned potential PET-MAD (157 atoms): 4,146 s on 16 vCPUs (AMD EPYC).", "a search for a step's saddles with the learned potential PET-MAD, 2 runs (158 to 174 atoms): 4,462 to 6,952 s each on 16 vCPUs (AMD EPYC, Intel Xeon).", "a search for a fragment's poses among spectators with the learned potential PET-MAD (173 atoms): 4,071 s on 16 vCPUs (Intel Xeon).", "rev-vdW-DF2 search for a saddle and its ends in our DFT code, with the learned potential PET-MAD choosing the steps (174 atoms): 34,209 s on 16 vCPUs (Intel Xeon).", "r²SCAN+rVV10 single point on a slab in our DFT code, with a search for lower electronic states, 2 runs (144 to 174 atoms): 218 to 1,075 s each on 16 vCPUs (AMD EPYC, Intel Xeon).", "optB88-vdW single point on a slab in our DFT code, with a search for lower electronic states, 2 runs (144 to 174 atoms): 55 to 2,824 s each on 16 vCPUs (AMD EPYC, Intel Xeon).", "RPBE single point on a slab in our DFT code, with a search for lower electronic states, 2 runs (144 to 174 atoms): 41 to 1,465 s each on 16 vCPUs (AMD EPYC, Intel Xeon).", "rev-vdW-DF2 force constants of an adsorbate by finite differences in our DFT code, 5 runs (174 atoms): 2,838 to 6,567 s each on 16 vCPUs (Intel Xeon)."]}